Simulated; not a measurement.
{"material": "amorphous B₄₆H₂₉C₁₅N₁₀ at 2.484 g/cm³", "nominal_atomic_percent": {"B": 46.0, "C": 15.0, "H": 29.0, "N": 10.0}, "how_its_cells_were_made": "Learned potentials (NEPs) cooled 6 melts of about 126 atoms (starting temperature 3400 to 4000 K) at 120 to 560 K/ps, at the stated density. Of several coolings of each, the amorphous one of lowest energy was annealed by the learned potential PET-MAD. The amorphous ones were 6 from NEP89. VASP, in r²SCAN+rVV10 without spin, then relaxed each glass's atoms at 0 K. Springs hindered gas molecules from forming while it was hot. The density is an input. So fast a quench leaves far more dangling bonds than a real film has, and the composition may really crystallise or unmix.", "cell": "Number 2 of 6. One cell's values scatter about the glass's.", "atoms_in_the_cell": {"B": 58, "C": 19, "H": 36, "N": 12}, "structure": {"method": "A learned potential's quench, last relaxed in r²SCAN+rVV10 by our DFT code.", "cubic_cell_side_angstrom": 8.914, "positions_angstrom": {"B": [[2.52, 1.29, 5.15], [1.66, 7.53, 6.99], [6.83, 2.39, 6.79], [7.14, 1.49, 5.3], [6.78, 6.91, 5.66], [8.26, 7.11, 4.99], [6.14, 8.39, 6.5], [7.06, 5.35, 6.99], [0.87, 5.32, 8.07], [3.96, 8.73, 7.71], [0.31, 5.83, 4.59], [4.49, 4.62, 6.02], [0.94, 6.16, 3.02], [6.9, 1.02, 1.1], [7.01, 5.59, 8.71], [6.28, 4.14, 7.96], [8.15, 5.51, 3.13], [0.49, 8.02, 5.77], [8.34, 6.12, 7.72], [0.27, 1.57, 3.05], [1.44, 0.14, 3.37], [8.4, 2.77, 7.58], [8.66, 5.81, 0.43], [0.06, 4.46, 6.77], [8.88, 8.51, 4.24], [2.26, 5.45, 6.16], [5.81, 2.18, 0.59], [8.91, 0.88, 5.46], [6.79, 6.42, 4.06], [0.94, 3.45, 8.1], [0.99, 0.69, 1.85], [8.01, 1.2, 6.9], [3.26, 6.18, 8.52], [3.95, 8.91, 3.5], [4.14, 3.16, 4.9], [2.78, 6.82, 2.08], [6.04, 6.39, 1.53], [5.39, 7.25, 4.62], [8.56, 1.67, 1.12], [4.49, 1.44, 8.59], [5.61, 2.58, 7.89], [4.56, 4.01, 7.62], [3.39, 3.47, 6.46], [2.31, 8.53, 0.14], [7.85, 4.29, 0.83], [4.45, 4.43, 1.19], [4.75, 2.44, 2.85], [4.7, 6.94, 8.15], [7.97, 0.21, 0.05], [0.73, 4.38, 0.58], [8.19, 7.51, 6.84], [0.75, 7.84, 2.65], [6.78, 3.3, 5.34], [8.65, 6.68, 1.86], [4.17, 2.1, 7.17], [6.07, 4.21, 2.26], [6.4, 8.39, 8.78], [4.78, 6.52, 3.19]], "C": [[7.4, 8.75, 7.47], [2.43, 7.1, 0.68], [0.96, 4.87, 5.56], [1.69, 4.25, 1.76], [7.19, 6.8, 2.51], [3.61, 5.77, 5.52], [0.84, 2.64, 4.0], [8.68, 3.04, 0.25], [3.67, 2.02, 5.8], [5.38, 8.74, 4.23], [4.75, 7.75, 6.82], [4.15, 7.15, 5.59], [6.03, 6.85, 0.12], [7.45, 3.89, 6.68], [4.88, 8.88, 0.06], [2.35, 8.74, 7.55], [5.06, 5.35, 2.23], [7.57, 4.23, 2.39], [8.06, 0.96, 4.0]], "H": [[8.76, 8.27, 0.21], [0.03, 8.11, 1.66], [6.01, 0.01, 3.37], [1.34, 6.51, 4.17], [1.7, 3.22, 3.78], [2.72, 4.99, 3.28], [1.67, 7.62, 5.6], [5.17, 1.15, 5.72], [5.5, 4.48, 4.23], [1.41, 4.08, 5.02], [4.94, 0.73, 1.89], [1.04, 3.74, 2.44], [0.06, 3.34, 4.24], [6.89, 5.27, 4.34], [2.36, 3.91, 6.77], [7.21, 7.86, 2.69], [3.54, 5.54, 4.46], [1.9, 2.77, 8.09], [7.93, 3.27, 2.71], [1.83, 1.56, 0.23], [1.41, 6.76, 0.56], [6.58, 0.42, 2.06], [2.5, 3.54, 1.61], [3.64, 2.04, 0.24], [7.6, 1.87, 1.88], [1.11, 2.54, 6.05], [2.92, 4.02, 8.86], [1.94, 0.78, 7.26], [6.18, 5.9, 6.27], [2.91, 2.64, 3.39], [5.76, 2.25, 3.47], [3.4, 7.82, 5.21], [7.53, 3.44, 4.48], [4.51, 8.51, 1.0], [3.39, 1.16, 1.82], [7.17, 0.62, 3.51]], "N": [[2.01, 0.81, 0.87], [5.23, 3.2, 1.53], [2.17, 5.43, 2.53], [2.64, 0.37, 4.14], [5.45, 3.92, 5.07], [1.13, 1.89, 5.27], [4.19, 1.09, 2.45], [3.79, 7.47, 2.86], [3.69, 3.25, 3.53], [5.94, 0.55, 5.38], [2.05, 6.11, 7.47], [3.73, 4.64, 8.83]]}}, "density": {"method": "It's an input.", "g_per_cm3": 2.48}, "pressure": {"method": "The static pressure at that density, in r²SCAN+rVV10 by our DFT code.", "known_error": "It was within 1.5 GPa of VASP's in 19 films. It depends on the quench, and isn't a prediction of a deposited film's stress.", "caution": "Some of these results are doubtful; see the notes after them.", "gpa": 25.0, "notes_on_the_results": {"caution": ["At this density the quenched network is strongly compressed, so the values below aren't those of a film that is free of stress."]}}, "thermal_conductivity": {"method": "Calculated by the harmonic theory of Allen and Feldman, in r²SCAN+rVV10 without spin, by our plane-wave PAW DFT code. That relaxed the cell's atoms again at its volume, to 0.003 eV/Å, and found its force constants by perturbation theory, at 500 eV and the k-point (¼, ¼, ¼). They were interpolated to 4×4×4 wavevectors, with the long-ranged forces of the Born charges. A mode's diffusivity sums its couplings to the others by the heat flux, and we gave that sum's delta function a Gaussian's standard deviation of 2.3 meV, which is four spacings of the lower half of the modes. The modes have Bose–Einstein statistics, and the structure is frozen at every temperature. Anharmonicity, the long free paths of sound waves, any electrons' heat and a film's interfaces are left out.", "known_error": "It failed its check, and can read far too low. For 17 films of silicon nitride, silicon and carbon at room temperature, it gave a median 0.7 of the measured value, and 0.4 to 1.0 for eight in ten. It told them apart no better than one constant does. Hydrogenated silicon came out at a third of the measured value, and a bulk diamond-like carbon at under a tenth. Three carbon films read 0.8 to 1.5 at room temperature, and 0.4 to 0.9 at 100 K.", "cautions": ["Some of these results are doubtful; see the notes after them."], "at_300_k_w_per_m_k": 1.62, "along_x_y_and_z_at_300_k_w_per_m_k": [1.56, 1.55, 1.75], "by_temperature_w_per_m_k": {"100 K": 0.469, "150 K": 0.826, "200 K": 1.14, "250 K": 1.41, "300 K": 1.62, "400 K": 1.92, "500 K": 2.12, "600 K": 2.25}, "notes_on_the_results": {"cautions": ["In this cell, halving or doubling the Gaussian changes the value at 300 K by 10%.", "In this cell, halving or doubling the Gaussian changes the value at 100 K by 31%."]}}, "dielectric_response": {"method": "Perturbation theory in r²SCAN+rVV10 by our DFT code, on a shifted 2×2×2 mesh, with the ions' part from the harmonic modes at Γ. One soft mode can dominate that part in a cell.", "known_error": "These weren't checked against measurements, and defect levels in a quenched cell's gap can inflate them. In 16 cells the electronic constant was a median 7% above that of a method in VASP, and the static one 11%. In this cell, the program warned that the k-points may be too few for this response.", "electronic_dielectric_constant": 17.5, "static_dielectric_constant": 30.2, "mean_born_charges_e": {"B": 0.8, "C": -1.42, "H": 0.15, "N": -2.07}}, "run_times": ["r²SCAN+rVV10 relaxation, perturbation theory with a field and Allen–Feldman sums in our DFT code (125 atoms): 437 s on 16 vCPUs (AMD EPYC)."]}